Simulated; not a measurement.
{"formula": "CoCr2O4", "space_group": "Fd-3m", "property": "relaxed structure and ground state", "method": {"name": "vdW-DF3-opt2", "program": "VASP 6.6.1", "in_general": "The crystal is relaxed with density functional theory in VASP, a plane-wave PAW code, using vdW-DF3-opt2, a nonlocal van der Waals functional, with spin. DFT starts from a learned potential's guess (PET-MAD or PET-OMat) where that lies near the starting structure, and from the starting structure too where the guess goes far. A few collinear magnetic orders are tried wherever a moment survives, and the relaxation keeps the starting symmetry unless such an order lowers it. All this is at 0 K, for perfectly ordered crystals, without zero-point energy, spin–orbit coupling or a Hubbard U. VASP gives the energies, forces and stresses, and our own optimiser moves the atoms and the cell, with the stress corrected for the finite cutoff.", "caveats": ["This functional's exchange is a GGA's, which makes a magnetic insulator's gap far too narrow, or closes it. In our test rev-vdW-DF2 gave NiCl₂ 1.0 eV, where HSE06 gave 4.2."]}, "notes": ["This functional's exchange is a GGA's, which makes a magnetic insulator's gap far too narrow, or closes it. In our test rev-vdW-DF2 gave NiCl₂ 1.0 eV, where HSE06 gave 4.2."], "values": {"volume_Å3_per_atom": 10.12, "density_g_per_cm3": 5.32, "formation_energy_eV_per_atom": -1.805, "band_gap_eV": 0.34, "least_direct_gap_eV": 0.4, "magnetic_order": "ferrimagnetic", "net_spin_moment_μB_per_formula_unit": 0.0, "largest_atomic_spin_moment_μB": 2.28}, "structure": {"origin_choice": 2, "cell": {"a": 8.277}, "sites": [["Co", "8a", 0.125, 0.125, 0.125], ["Cr", "16d", 0.5, 0.5, 0.5], ["O", "32e", 0.2606, 0.2606, 0.2606]], "relaxed_in": "vdW-DF3-opt2", "starting_structure": "a measured one from the Crystallography Open Database", "before_relaxation": {"space_group": "Fd-3m", "origin_choice": 2, "cell": {"a": 8.335}, "sites": [["Co", "8a", 0.125, 0.125, 0.125], ["Cr", "16d", 0.5, 0.5, 0.5], ["O", "32e", 0.261, 0.261, 0.261]]}}, "measured": ["Measured at an unlisted temperature: a = 8.335 Å (Polyhedron, 1986; COD 9013147). The relaxed volume is 2.1% smaller. In the measured cell, the relaxed fractional coordinates put every atom within 0.01 Å of its measured place."], "notes_on_the_results": {"notes": ["Relaxed CoCr₂O₄: space group Fd-3m, 14 atoms in the primitive cell, 10.12 Å³ per atom, 5.32 g/cm³", "Neighbours: Co has 4 O at 1.94 Å [CoO₄ tetrahedron]. Cr has 6 O at 1.99 Å [CrO₆ octahedron, angles 85 to 95°]. O has 1 Co at 1.94 Å and 3 Cr at 1.99 Å. The shortest Cr–Cr distance is 2.93 Å, Co–Cr 3.43 Å and Co–Co 3.58 Å.", "Formation energy: −1.805 eV per atom, from ferromagnetic hcp Co (space group P6_3/mmc), antiferromagnetic bcc Cr (space group Im-3m) and O₂ molecules.", "Magnetism: ferrimagnetic, with no net moment. Spins are opposed in half of the Cr–Cr pairs at 2.93 Å and in 3/4 of the Co–Cr pairs at 3.43 Å. The moments within atomic spheres, whose radii are about 0.4 of each atom's shortest bond and so grow with it, are Co 2.19; Cr 2.28 and −2.26; O 0.06 μB.", "This is the lowest state found from 11 collinear starts. On the structure relaxed from parallel spins, rougher runs with fewer k-points give the states these energies in meV per Co or Cr atom, by the share of pairs that are opposed: Co opposed to Cr (none of Cr–Cr at 2.95 Å, all of Co–Cr at 3.46 Å and none of Co–Co at 3.61 Å), −162; this order (half of Cr–Cr at 2.95 Å, 3/4 of Co–Cr at 3.46 Å and none of Co–Co at 3.61 Å), −156; 2/3 of Cr–Cr at 2.95 Å, half of Co–Cr at 3.46 Å and all of Co–Co at 3.61 Å, −135; parallel, 0. With each relaxed and with the full k-points, this state lies 170 meV per Co or Cr atom below parallel spins. The order that is lowest in the list ends 2.4 meV per Co or Cr atom above this one. The list leaves out further states, from −132 up. In the list, the state at 0 is a metal.", "This order strains the crystal by up to 1.7% and shifts atoms by up to 0.01 Å, which is averaged out in the structure above.", "Band gap (vdW-DF3-opt2): 0.34 eV, indirect, from a point near k = (0.78, 0.41, 0.11) to X. Both edges belong to the spin of the negative moments. The least direct gap within one spin is 0.40 eV, at X. Here k is in the reciprocal axes of the conventional cell."]}, "run_times": {"this_calculation": ["VASP, vdW-DF3-opt2 single point, 17 runs (14 atoms): from 47 s (3×3×3 k-mesh, spin-polarised, light settings) to 4.3 min (5×5×5 k-mesh, spin-polarised, light settings) on 16 vCPUs, summing to 38 min.", "VASP, vdW-DF3-opt2 single point, 2 runs (28 atoms, 64 k-points, spin-polarised, light settings): 2.9 to 4.4 min each on 32 vCPUs.", "The learned potential PET-OMat, finite-difference Hessian to precondition DFT's relaxation, 5 runs: from 4 s (14 atoms) to 8 s (28 atoms) on 4 vCPUs (AMD EPYC), summing to 27 s.", "VASP, vdW-DF3-opt2 relaxation, 4 runs (14 atoms, spin-polarised): from 3.9 min (4×4×4 k-mesh, 4 steps) to 7.3 min (5×5×5 k-mesh, 5 steps) on 16 vCPUs, summing to 23 min.", "VASP, vdW-DF3-opt2 relaxation (28 atoms, 36 k-points, spin-polarised, 4 steps): 25 min on 32 vCPUs (AMD EPYC).", "VASP, vdW-DF3-opt2 single point with band energies (14 atoms, 5×5×5 k-mesh, bands at 144 k-points, spin-polarised): 14 min on 16 vCPUs (AMD EPYC).", "Together these used 37 vCPU-hours."]}}